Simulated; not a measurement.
{"formula": "Hf6RuZn5", "space_group": "Cmmm", "property": "plasma frequency and Fermi velocity", "method": {"name": "r²SCAN", "program": "The DFT code and BoltzTraP2 26.3.1", "known_error": "In our tests on 28 metals, its plasma frequencies missed the measured ones by 13% in the median and were mostly too high, most of all in the magnets Fe and FeSn, at 1.7 and 2.6 times the measured."}, "notes": ["BoltzTraP2 interpolated the bands from 1134 irreducible k-points. The sums over the Fermi surface are at 300 K, without spin–orbit coupling. The plasma frequency is Drude's, unscreened. All electrons are taken to have one mean free path λ, which isn't calculated. Correlations that make electrons heavier are left out."], "structure": {"cell": {"a": 4.624, "b": 13.861, "c": 6.562}, "sites": [["Hf", "4k", 0, 0, 0.2492], ["Hf", "8n", 0, 0.3353, 0.2474], ["Ru", "2b", 0.5, 0, 0], ["Zn", "2c", 0.5, 0, 0.5], ["Zn", "4i", 0, 0.1664, 0], ["Zn", "4j", 0, 0.1703, 0.5]], "relaxed_in": "r²SCAN", "starting_structure": "a calculated one from the Alexandria database"}, "values": {"plasma_frequency_eV": 1.56, "rms_fermi_velocity_1e5_m_per_s": 2.91, "resistivity_times_mean_free_path_1e-16_ohm_m2": 62.4, "lowest_plasma_frequency_eV": 1.21, "highest_plasma_frequency_eV": 1.72, "resistivity_times_mean_free_path_along_best_axis_1e-16_ohm_m2": 51.6, "resistivity_times_mean_free_path_along_worst_axis_1e-16_ohm_m2": 101}, "ground_state": {"method": "r²SCAN", "program": "dft", "energy_above_hull_meV_per_atom": 27, "magnetic_order": "none"}, "notes_on_the_results": {"notes": ["The plasma frequency is 1.72 eV along c, 1.69 along a and 1.21 along b, with a root mean square of 1.56. On their own k-mesh, these sums have 0.19 states per eV and atom at the Fermi level.", "The resistivity times λ is 51.6 × 10⁻¹⁶ Ω m² along c, 53.3 along a and 101 along b, with a harmonic mean of 62.4."]}, "run_times": {"this_property": ["r²SCAN single point with band energies, 7 runs (12 atoms, 192 k-points): from 11 s (bands at 72 k-points) to 53 s (bands at 430 k-points) on 16 vCPUs, summing to 4.5 min.", "BoltzTraP2, band interpolation and Boltzmann transport, 4 runs (12 atoms, 6 bands): from 3 s (72 irreducible k-points) to 9 s (1,134 irreducible k-points) on 4 vCPUs (AMD EPYC), summing to 21 s.", "Together these used 73 vCPU-minutes."]}}